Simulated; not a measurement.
{"material": "amorphous Fe₆₈Si₁₈B₁₄", "nominal_atomic_percent": {"B": 14.0, "Fe": 68.0, "Si": 18.0}, "how_its_cells_were_made": "The learned potential PET-OMat-S 1.0 cooled 4 melts of about 100 atoms (starting temperature 2500 to 2700 K) at 68 to 74 K/ps, with its pressure corrected to DFT's, to 45% of their starting temperature, and then to 300 K in a few ps. VASP, in r²SCAN at one k-point, with collinear spin from a ferromagnetic start, then relaxed each glass's atoms and volume at 0 K. So fast a quench leaves more disorder than a real glass has, and the composition may really crystallise or unmix.", "cell": "Number 1 of 4. One cell's values scatter about the glass's.", "atoms_in_the_cell": {"B": 14, "Fe": 68, "Si": 18}, "structure": {"method": "A learned potential's quench, relaxed in r²SCAN by VASP.", "cubic_cell_side_angstrom": 10.284, "positions_angstrom": {"B": [[1.4, 2.38, 8.86], [0.77, 4.15, 4.76], [7.28, 4.42, 1.35], [1.53, 8.08, 6.42], [10.23, 6.4, 2.22], [8.57, 9.42, 1.3], [9.93, 0.76, 5.93], [0.94, 5.32, 9.52], [0.21, 6.91, 6.52], [0.96, 9.65, 9.52], [3.21, 4.37, 1.28], [6.29, 5.94, 1.64], [6.56, 1.05, 6.23], [8.64, 1.47, 8.83]], "Fe": [[5.78, 7.1, 3.41], [0.09, 8.48, 7.99], [7.56, 5.81, 10.05], [3.14, 5.47, 9.68], [6.98, 9.02, 0.03], [6.27, 2.44, 1.96], [7.49, 7.66, 1.84], [8.53, 3.09, 2.23], [4.1, 8.93, 3.08], [4.05, 4.51, 7.19], [9.87, 3.49, 8.62], [3.55, 3.11, 9.27], [2.58, 0.24, 2.37], [2.4, 4.86, 3.37], [8.35, 5.73, 2.69], [6.77, 9.84, 2.62], [9.57, 4.84, 0.58], [9.67, 6.21, 8.55], [7.65, 1.02, 0.53], [9.52, 7.54, 0.5], [0.74, 2.55, 6.31], [1.59, 5.79, 1.21], [2.85, 1.77, 7.26], [5.33, 6.62, 9.9], [7.67, 3.26, 9.77], [6.32, 3.92, 6.11], [4.04, 6.24, 1.79], [5.25, 4.36, 0.75], [9.14, 9.85, 9.58], [1.56, 10.18, 6.32], [4.65, 0.06, 6.85], [6.29, 6.37, 7.43], [8.26, 0.19, 4.86], [2.06, 6.03, 5.54], [8.58, 4.28, 4.82], [8.39, 7.15, 6.52], [0.22, 4.23, 2.79], [0.42, 9.97, 1.22], [5.15, 8.72, 8.77], [3.6, 2.3, 1.32], [8.49, 10.0, 7.22], [3.11, 9.03, 0.39], [0.66, 0.29, 4.04], [9.59, 8.42, 2.97], [2.44, 2.17, 3.91], [3.68, 8.19, 6.03], [4.72, 2.17, 5.33], [10.25, 4.88, 6.57], [2.55, 9.08, 8.21], [8.35, 2.24, 6.76], [5.43, 2.33, 7.67], [1.79, 6.48, 7.85], [1.8, 8.55, 4.34], [9.77, 2.32, 4.34], [4.64, 5.27, 4.92], [6.41, 4.48, 3.36], [2.08, 0.96, 10.17], [9.9, 8.72, 5.46], [1.57, 7.97, 2.06], [7.04, 2.11, 4.25], [5.78, 9.89, 4.81], [8.91, 0.79, 2.59], [5.0, 0.24, 0.91], [9.94, 2.01, 0.17], [1.51, 3.58, 0.29], [0.28, 0.9, 8.07], [10.25, 6.28, 4.36], [6.7, 0.53, 8.57]], "Si": [[4.1, 0.58, 9.03], [3.36, 6.93, 3.86], [7.96, 7.91, 8.65], [4.04, 6.82, 7.92], [1.85, 4.16, 7.88], [2.8, 3.72, 5.49], [6.44, 8.71, 6.74], [5.25, 8.22, 1.26], [8.06, 4.67, 7.53], [3.32, 0.13, 4.84], [1.44, 7.52, 9.85], [0.88, 1.93, 2.16], [4.31, 3.55, 3.16], [4.8, 1.02, 3.15], [7.67, 8.2, 4.38], [5.6, 2.19, 10.04], [5.75, 4.48, 8.76], [6.94, 6.0, 5.13]]}}, "density": {"method": "The volume that VASP's r²SCAN gave after the learned potential's quench.", "known_error": "Against 31 measured amorphous metals it was 3% high on average, and its root-mean-square error in a change was 9%.", "g_per_cm3": 6.8}}